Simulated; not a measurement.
{"formula": "CaCo4(TeO3)4Cl2", "space_group": "C2/c", "property": "magnetic ordering temperature, exchange couplings and magnons", "method": {"name": "r²SCAN+U+rVV10 (U = 2.3 eV on Co) fit to collinear orders' energies, with a classical Monte Carlo", "program": "The DFT code and UppASD 6.0.2", "known_error": "On oxides and fluorides with a U it was mostly too low, and came within a quarter of the measured ordering temperature for 7 of 9 in our first test but only 1 of 11 in a second, where it gave 0.1 to 2 times the measured one, and it was far too high for a ferromagnetic iodide."}, "notes": ["These values belong to the calculated collinear order, which may well not be the real one, and another order would have others.", "The couplings are from the energies of collinear orders, with the relaxed crystal held. 23 runs were made, in cells of up to 92 atoms. The k-meshes have 8 to 24 points.", "The model leaves out anisotropy, which can hold a collinear order against a small gain.", "The Curie–Weiss temperature is much rougher than an ordering temperature, and can have the wrong sign where couplings compete.", "A coupling's neighbours are the number of such pairs that an atom of its first site has, on average.", "With the same couplings, quantum spins S would have mean-field and Curie–Weiss temperatures (S + 1)/S times as large as these classical ones.", "With a U the couplings and magnons may still be too strong. Classical spins order too low, which can hide that in the temperature.", "An element's sites are numbered as they come in the structure.", "The values leave out spin–orbit coupling.", "The remaining notes are on the crystal's structure and ground state.", "In our tests on oxides, the gap in r²SCAN with a U missed measured ones by 0.5 eV on average, and was about as often too wide as too narrow.", "r²SCAN+U+rVV10 can choose the wrong magnetic order, or give one to a crystal that really has none."], "caution": "Some of these results are doubtful; see the notes after them.", "structure": {"cell": {"a": 19.449, "b": 5.307, "c": 16.831, "beta": 124.7}, "sites": [["Ca", "4e", 0, 0.2291, 0.25], ["Co", "8f", 0.001, 0.274, 0.6134], ["Co", "8f", 0.0975, 0.2869, 0.4854], ["Te", "8f", 0.1266, 0.1925, 0.14], ["Te", "8f", 0.1529, 0.1981, 0.8789], ["Cl", "8f", 0.2463, 0.1866, 0.6073], ["O", "8f", 0.0378, 0.3491, 0.1369], ["O", "8f", 0.0729, 0.1105, 0.5756], ["O", "8f", 0.0827, 0.0079, 0.397], ["O", "8f", 0.0858, 0.4719, 0.8643], ["O", "8f", 0.0942, 0.1079, 0.7486], ["O", "8f", 0.1011, 0.3597, 0.0277]], "relaxed_in": "r²SCAN+U+rVV10 (U = 2.3 eV on Co)", "starting_structure": "a measured one from the Crystallography Open Database"}, "values": {"curie_temperature_K": null, "mean_field_temperature_K": null, "curie_weiss_temperature_K": -16, "model_keeps_the_order": false, "magnon_bandwidth_meV": null, "mean_spins_with_what_they_induce_μB": {"Co1": 3.0, "Co2": 3.0}, "chief_couplings": [{"pair": "Co1–Co2", "distance_Å": 2.87, "neighbours": 1, "spins": "opposed", "J_meV": 1.55}, {"pair": "Co1–Co2", "distance_Å": 3.42, "neighbours": 1, "spins": "opposed", "J_meV": -2.78}, {"pair": "Co1–Co2", "distance_Å": 3.57, "neighbours": 1, "spins": "opposed", "J_meV": -1.18}, {"pair": "Co1–Co2", "distance_Å": 6.34, "neighbours": 1, "spins": "opposed", "J_meV": -1.85}, {"pair": "Co1–Co1", "distance_Å": 4.49, "neighbours": 1, "spins": "parallel", "J_meV": -0.43}, {"pair": "Co1–Co1", "distance_Å": 4.78, "neighbours": 1, "spins": "parallel", "J_meV": 0.48}, {"pair": "Co2–Co2", "distance_Å": 5.1, "neighbours": 1, "spins": "parallel", "J_meV": 0.7}, {"pair": "Co2–Co2", "distance_Å": 5.68, "neighbours": 1, "spins": "parallel", "J_meV": -0.77}]}, "ground_state": {"method": "r²SCAN+U+rVV10", "program": "dft", "energy_above_hull_meV_per_atom": 2, "magnetic_order": "ferrimagnetic"}, "notes_on_the_results": {"notes": ["They are fitted to E = −Σ J e·e over pairs of unit vectors, so a positive J favours parallel spins. There are 16 couplings, out to 7.0 Å, which take in those of longer bonds. Of the couplings, 8 are too small to tell from none, and taken as none. The fit has no separate term for one bond within that reach, at 6.45 Å, so its coupling is either missing or taken in by others. The fit misses the energies by 0.22 meV per spin, where those energies span 5.4 meV per spin. So large a misfit could hide weak couplings that matter, so the results are rough.", "All of one atom's couplings add up to: Co1 +4.31, Co2 +4.19 meV. In such a sum each counts as positive where it favours this order. In the model, parallel spins lie 4.3 meV per spin above this order, with the structure held.", "Cooled in UppASD, the model ends in a spiral or canted state, 1.0 meV per spin below this order. That gain is 32.9% of the cooled state's energy. In that state the Co1–Co2 pairs at 2.87 Å that are opposed in this order have a mean cosine of +0.56, and the Co2–Co2 pairs at 5.68 Å that are parallel in this order have a mean cosine of −1.00.", "In a classical Monte Carlo (UppASD) the cooled state orders at 5.9 K, against 24 K in mean field. Since that state isn't the collinear order that was calculated, neither of its temperatures is given as a value. In one direction its order has next to no stiffness, since its layers or chains are hardly coupled or since couplings cancel, and a lone layer or chain of such spins never quite orders. So the Monte Carlo's figure is only an estimate: the temperature at which the order spreads across the finite sample that was simulated, or across one of its layers. Whether and where the real crystal orders would depend on its anisotropy and on quantum fluctuations, which are left out.", "The remaining notes are on the crystal's structure and ground state.", "Its opposed Co moments are equal, as in an antiferromagnet, and it counts as ferrimagnetic only because no symmetry relates their sites."]}, "run_times": {"this_property": ["r²SCAN+U+rVV10 single point, 23 runs (spin-polarised): from 17 s (46 atoms, 24 k-points) to 4.2 min (92 atoms, 8 k-points) on 16 vCPUs, summing to 31 min.", "UppASD, classical Heisenberg Monte Carlo temperature scan with the model's ground state (8 spins and 24 couplings per cell, supercells of some thousands of spins): 69 s on 16 vCPUs (AMD EPYC).", "Together these used 8.5 vCPU-hours."]}}